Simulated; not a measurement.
{"material": "Sb(0001) on TiC(110) (rock salt structure)", "family": "metal films on conducting carbides and nitrides", "design": {"metal": "Sb(0001)", "substrate": "TiC(110)"}, "interface": "Sb(0001) on TiC(110) (rock salt structure)", "metal_structure": "α-arsenic", "model": "A clean film on a clean face, at 0 K. It is strained to a common cell with at least six of its atoms to a layer, and never to a smaller one or a multiple of that, even where the two lattices match, so it usually meets the face at many different sites. The work of adhesion is the work to part them, or twice the metal's surface energy if that is less. The contact angle follows from it by the Young–Dupré equation.", "method": "r²SCAN+rVV10 with PAW at 450 eV, in the DFT code. The learned potential PET-MAD searched for the face's reconstruction and the film's placing, and DFT relaxed the lowest that it found, with the ceramic's lower half held and the film's outer layers rigid. There is no dipole correction. The ceramic's surface energy is that of the lowest reconstruction that PET-MAD found in short searches of the face's smallest cell and of larger ones, by r²SCAN+rVV10, with its own PAW datasets and a smooth cutoff centred on 390 eV. It was relaxed on the slab's top, and the underside's share was taken off, so that the value is for a slab with it on both faces. A longer search might lower it. Each material's crystal, the ceramic's surface energy, the metal's and an insulator's band edges were calculated once beforehand, and aren't among this design's timed runs. The crystals and edges are from the DFT code, and a surface energy whose method isn't given above is from the DFT code.", "check_against_measurements": {"summary": "The work of adhesion was compared with published wetting, mostly read at second hand (Samsonov 1980, Xiao 1996, Nicholas 1998, Frage 2002, and others). Nearly all is of liquid drops, whose works were divided by 0.78, the median ratio of the liquids' measured tensions to the calculated surface energies. Only six pairs on these crystals were scored, too few for a verdict. Changes between Ag, Cu, Co and Ni on TiN were 0.89 J/m² off, against 1.68 for predicting none. The one change of substrate was 2.7 J/m² off, against a single doubtful angle for Co on ZrN, so the least change is supported only for a change of metal. On TiN and TiC, Ag, Cu, Co and Sn came out 0.5 to 1.2 J/m² too high. Pairs that reacted in the laboratory or were disputed were left out, though some are allowed here, such as Co on TiC. The angle was not scored, and the height is unchecked. Those six are all on the rock salt structure. Two that were found later, Cu on Mo₂C and Ag on Ti₂SnC, were missed by 0.1 and 0.2 J/m². The second was calculated to wet fully, so its value is just twice silver's surface energy. The other structures are unchecked, as are films of Sb, Bi and compounds.", "properties": {"work of adhesion": {"bar": "missed, with an error in a change of 1.30 J/m² where at most 0.45 was allowed, on 4 independent changes where 8 were needed", "least_change_taken_as_resolved": "1.5 J/m²"}}}, "caution": "Some of these results are doubtful; see the notes after them.", "work_of_adhesion_J_per_m2": null, "work_to_part_J_per_m2": null, "work_to_part_before_sides_relax_J_per_m2": null, "work_to_part_by_PET_MAD_J_per_m2": null, "given_back_as_sides_relax_J_per_m2": null, "contact_angle_degrees": null, "metal_surface_energy_J_per_m2": 0.3, "ceramic_surface_energy_mean_of_both_faces_J_per_m2": 3.45, "first_layer_above_highest_ceramic_atom_angstrom": 1.79, "first_layer_to_nearest_ceramic_atom": {"Sb–C": {"least_angstrom": 2.12, "mean_angstrom": 2.37, "film_atoms": 6, "film_atoms_near_the_least": 5, "near_means_within_angstrom": 0.35}, "Sb–Ti": {"least_angstrom": 2.85, "mean_angstrom": 3.02, "film_atoms": 6, "film_atoms_near_the_least": 6, "near_means_within_angstrom": 0.35}}, "in_the_top_angstrom_of_a_cell_of_the_bare_face": "1 C and 1 Ti, for the reconstruction under the film", "area_angstrom2": 92.4, "film_principal_strains": [-0.0016, -0.0489], "angle_as_laid_between_film_shortest_in_plane_bond_and_face_shortest_repeat_degrees": 31.2, "k_mesh": [6, 1, 1], "crystals": ["Sb is indexed in R-3m, with a = 4.328 Å, c = 11.344 Å, as DFT relaxed it. It started from the Crystallography Open Database's entry 9009655, which PET-MAD relaxed first."], "structure_relaxed_by_PET_MAD": {"cell_angstrom": [[0.0, 4.321, 0.0], [-21.387, 0.0, 0.0], [0.0, 0.0, 31.358]], "elements": ["C", "C", "C", "C", "C", "C", "C", "Ti", "Ti", "Ti", "Ti", "Ti", "Ti", "Ti", "C", "C", "C", "C", "C", "C", "C", "Ti", "Ti", "Ti", "Ti", "Ti", "Ti", "Ti", "C", "C", "C", "C", "C", "C", "C", "Ti", "Ti", "Ti", "Ti", "Ti", "Ti", "Ti", "C", "C", "C", "C", "C", "C", "C", "Ti", "Ti", "Ti", "Ti", "Ti", "Ti", "Ti", "C", "C", "C", "C", "C", "C", "C", "Ti", "Ti", "Ti", "Ti", "Ti", "Ti", "Ti", "C", "C", "C", "C", "C", "C", "C", "Ti", "Ti", "Ti", "Ti", "Ti", "Ti", "Ti", "Sb", "Sb", "Sb", "Sb", "Sb", "Sb", "Sb", "Sb", "Sb", "Sb", "Sb", "Sb", "Sb", "Sb", "Sb", "Sb", "Sb", "Sb", "Sb", "Sb", "Sb", "Sb", "Sb", "Sb", "Sb", "Sb", "Sb", "Sb", "Sb", "Sb", "Sb", "Sb", "Sb", "Sb", "Sb", "Sb"], "positions_angstrom": [[-18.333, 2.162, 5.5], [-15.278, 2.162, 5.5], [-12.222, 2.162, 5.5], [-9.167, 2.162, 5.5], [-6.112, 2.162, 5.5], [-3.056, 2.162, 5.5], [-0.001, 2.162, 5.5], [-18.331, 4.32, 5.62], [-15.276, 4.32, 5.62], [-12.22, 4.32, 5.62], [-9.165, 4.32, 5.62], [-6.11, 4.32, 5.62], [-3.055, 4.32, 5.62], [-21.386, 4.32, 5.62], [-16.804, 0.0, 6.951], [-13.749, 0.0, 6.951], [-10.693, 0.0, 6.951], [-7.638, 0.0, 6.951], [-4.583, 0.0, 6.951], [-1.527, 0.0, 6.951], [-19.859, 0.0, 6.951], [-16.804, 2.16, 6.975], [-13.749, 2.16, 6.975], [-10.694, 2.16, 6.975], [-7.638, 2.16, 6.975], [-4.583, 2.16, 6.975], [-1.528, 2.16, 6.975], [-19.86, 2.16, 6.975], [-18.332, 2.16, 8.559], [-15.276, 2.16, 8.559], [-12.221, 2.16, 8.559], [-9.166, 2.16, 8.559], [-6.111, 2.16, 8.559], [-3.055, 2.16, 8.559], [0.0, 2.16, 8.559], [-18.332, 0.0, 8.559], [-15.276, 0.0, 8.559], [-12.221, 0.0, 8.559], [-9.166, 0.0, 8.559], [-6.111, 0.0, 8.559], [-3.055, 0.0, 8.559], [0.0, 0.0, 8.559], [-16.804, -0.001, 10.058], [-13.743, 0.0, 10.065], [-10.692, 0.0, 10.09], [-7.637, -0.0, 10.1], [-4.591, -0.002, 10.07], [-1.52, -0.002, 10.056], [-19.864, -0.001, 10.074], [-16.806, 2.161, 10.036], [-13.748, 2.162, 10.049], [-10.693, 2.163, 10.055], [-7.636, 2.162, 10.073], [-4.578, 2.16, 10.046], [-1.526, 2.16, 10.042], [-19.862, 2.161, 10.068], [-18.353, 2.159, 11.676], [-15.263, 2.159, 11.645], [-12.237, 2.162, 11.674], [-9.155, 2.161, 11.726], [-6.116, 2.158, 11.707], [-3.047, 2.157, 11.618], [-21.37, 2.158, 11.681], [-18.332, -0.001, 11.648], [-15.281, -0.0, 11.566], [-12.224, 0.003, 11.571], [-9.184, 0.002, 11.699], [-6.068, -0.002, 11.678], [-3.047, -0.003, 11.554], [-0.014, -0.002, 11.664], [-16.846, -0.001, 13.017], [-13.82, 0.001, 13.223], [-10.678, 0.006, 13.125], [-7.664, -0.001, 13.207], [-4.57, -0.002, 13.113], [-1.48, -0.001, 13.095], [-19.853, 0.0, 13.137], [-16.816, 2.16, 13.034], [-13.776, 2.165, 13.018], [-10.731, 2.167, 13.076], [-7.602, 2.16, 13.074], [-4.529, 2.157, 13.048], [-1.529, 2.158, 13.025], [-19.865, 2.161, 13.116], [-15.574, 4.334, 14.722], [-33.569, 4.36, 14.65], [-24.376, 4.313, 14.624], [-19.847, 4.317, 15.256], [-31.632, 2.206, 16.13], [-28.582, 4.312, 15.268], [-14.177, 4.487, 17.625], [-33.744, 2.317, 18.186], [-21.81, 6.478, 15.625], [-17.81, 2.151, 15.69], [-30.322, 4.362, 17.539], [-26.804, 2.141, 15.783], [-18.126, 4.594, 20.566], [-14.562, 2.434, 20.566], [-25.255, 4.594, 20.566], [-21.691, 2.434, 20.566], [-32.384, 4.594, 20.566], [-28.82, 2.434, 20.566], [-16.938, 2.434, 22.077], [-34.761, 4.594, 22.077], [-24.067, 2.434, 22.077], [-20.503, 4.594, 22.077], [-31.196, 2.434, 22.077], [-27.632, 4.594, 22.077], [-15.75, 4.594, 24.348], [-33.572, 2.434, 24.348], [-22.879, 4.594, 24.348], [-19.314, 2.434, 24.348], [-30.008, 4.594, 24.348], [-26.444, 2.434, 24.348], [-18.126, 4.594, 25.858], [-14.562, 2.434, 25.858], [-25.255, 4.594, 25.858], [-21.691, 2.434, 25.858], [-32.384, 4.594, 25.858], [-28.82, 2.434, 25.858]]}, "structure_relaxed_by_DFT": {"cell_angstrom": [[0.0, 4.321, 0.0], [-21.387, 0.0, 0.0], [0.0, 0.0, 31.358]], "elements": ["C", "C", "C", "C", "C", "C", "C", "Ti", "Ti", "Ti", "Ti", "Ti", "Ti", "Ti", "C", "C", "C", "C", "C", "C", "C", "Ti", "Ti", "Ti", "Ti", "Ti", "Ti", "Ti", "C", "C", "C", "C", "C", "C", "C", "Ti", "Ti", "Ti", "Ti", "Ti", "Ti", "Ti", "C", "C", "C", "C", "C", "C", "C", "Ti", "Ti", "Ti", "Ti", "Ti", "Ti", "Ti", "C", "C", "C", "C", "C", "C", "C", "Ti", "Ti", "Ti", "Ti", "Ti", "Ti", "Ti", "C", "C", "C", "C", "C", "C", "C", "Ti", "Ti", "Ti", "Ti", "Ti", "Ti", "Ti", "Sb", "Sb", "Sb", "Sb", "Sb", "Sb", "Sb", "Sb", "Sb", "Sb", "Sb", "Sb", "Sb", "Sb", "Sb", "Sb", "Sb", "Sb", "Sb", "Sb", "Sb", "Sb", "Sb", "Sb", "Sb", "Sb", "Sb", "Sb", "Sb", "Sb", "Sb", "Sb", "Sb", "Sb", "Sb", "Sb"], "positions_angstrom": [[-18.333, 2.162, 5.5], [-15.278, 2.162, 5.5], [-12.222, 2.162, 5.5], [-9.167, 2.162, 5.5], [-6.112, 2.162, 5.5], [-3.056, 2.162, 5.5], [-0.001, 2.162, 5.5], [-18.331, 4.32, 5.62], [-15.276, 4.32, 5.62], [-12.22, 4.32, 5.62], [-9.165, 4.32, 5.62], [-6.11, 4.32, 5.62], [-3.055, 4.32, 5.62], [-21.386, 4.32, 5.62], [-16.804, 0.0, 6.951], [-13.749, 0.0, 6.951], [-10.693, 0.0, 6.951], [-7.638, 0.0, 6.951], [-4.583, 0.0, 6.951], [-1.527, 0.0, 6.951], [-19.859, 0.0, 6.951], [-16.804, 2.16, 6.975], [-13.749, 2.16, 6.975], [-10.694, 2.16, 6.975], [-7.638, 2.16, 6.975], [-4.583, 2.16, 6.975], [-1.528, 2.16, 6.975], [-19.86, 2.16, 6.975], [-18.332, 2.16, 8.559], [-15.276, 2.16, 8.559], [-12.221, 2.16, 8.559], [-9.166, 2.16, 8.559], [-6.111, 2.16, 8.559], [-3.055, 2.16, 8.559], [0.0, 2.16, 8.559], [-18.332, 0.0, 8.559], [-15.276, 0.0, 8.559], [-12.221, 0.0, 8.559], [-9.166, 0.0, 8.559], [-6.111, 0.0, 8.559], [-3.055, 0.0, 8.559], [0.0, 0.0, 8.559], [-16.8, 0.001, 10.033], [-13.75, 0.002, 10.036], [-10.704, 0.003, 10.061], [-7.637, 0.002, 10.057], [-4.576, 0.001, 10.037], [-1.529, 0.0, 10.028], [-19.864, 0.0, 10.034], [-16.811, 2.161, 10.007], [-13.753, 2.163, 10.012], [-10.694, 2.163, 10.012], [-7.636, 2.162, 10.041], [-4.573, 2.161, 10.006], [-1.523, 2.161, 10.016], [-19.864, 2.16, 10.036], [-18.346, 2.161, 11.647], [-15.252, 2.164, 11.626], [-12.239, 2.168, 11.659], [-9.162, 2.166, 11.685], [-6.113, 2.163, 11.666], [-3.045, 2.163, 11.602], [-21.376, 2.162, 11.658], [-18.333, 0.001, 11.609], [-15.281, 0.004, 11.529], [-12.213, 0.007, 11.535], [-9.186, 0.007, 11.64], [-6.067, 0.003, 11.619], [-3.048, 0.002, 11.539], [-0.012, 0.002, 11.621], [-16.834, -0.001, 12.974], [-13.809, 0.01, 13.225], [-10.691, 0.011, 13.076], [-7.656, 0.005, 13.149], [-4.581, 0.003, 13.068], [-1.488, 0.002, 13.057], [-19.854, 0.001, 13.103], [-16.819, 2.161, 13.008], [-13.776, 2.169, 13.008], [-10.719, 2.173, 13.039], [-7.613, 2.165, 13.016], [-4.542, 2.163, 13.0], [-1.522, 2.162, 13.02], [-19.862, 2.161, 13.047], [-15.578, 4.322, 14.685], [-33.538, 4.357, 14.657], [-24.397, 4.322, 14.592], [-19.858, 4.321, 15.246], [-31.605, 2.207, 16.15], [-28.633, 4.322, 15.233], [-14.068, 4.507, 17.528], [-33.687, 2.334, 18.208], [-21.826, 6.481, 15.654], [-17.817, 2.157, 15.712], [-30.301, 4.37, 17.558], [-26.847, 2.156, 15.729], [-18.135, 4.58, 20.514], [-14.571, 2.42, 20.514], [-25.264, 4.58, 20.514], [-21.7, 2.42, 20.514], [-32.393, 4.58, 20.514], [-28.829, 2.42, 20.514], [-16.947, 2.419, 22.024], [-34.77, 4.58, 22.024], [-24.076, 2.419, 22.024], [-20.512, 4.58, 22.024], [-31.205, 2.419, 22.024], [-27.64, 4.58, 22.024], [-15.759, 4.58, 24.295], [-33.581, 2.419, 24.295], [-22.888, 4.58, 24.295], [-19.323, 2.419, 24.295], [-30.017, 4.58, 24.295], [-26.452, 2.419, 24.295], [-18.135, 4.58, 25.805], [-14.571, 2.42, 25.805], [-25.264, 4.58, 25.805], [-21.7, 2.42, 25.805], [-32.393, 4.58, 25.805], [-28.829, 2.42, 25.805]]}, "notes_on_the_results": {"warnings": ["The first layer's atoms have moved sideways against one another by 1.4 Å in rms, so that layer has turned or rearranged under the rest of the film, and the results are for that structure.", "The film wasn't laid on the reconstruction whose surface energy is given, but on a costlier one. On the lower one its height, its structure and any barrier could differ a good deal.", "In every placing that PET-MAD tried, some atom left its layer, so this interface is not abrupt."], "why_null": "Values of work_of_adhesion_J_per_m2, work_to_part_J_per_m2, work_to_part_before_sides_relax_J_per_m2, work_to_part_by_PET_MAD_J_per_m2, given_back_as_sides_relax_J_per_m2 and contact_angle_degrees that aren't known to be sound are left out."}, "run_times": ["search of a film's placings with PET-MAD (120 atoms): 134 s on 16 vCPUs (AMD EPYC).", "r²SCAN+rVV10 relaxation of a slab, 6 runs (36 to 120 atoms): 33 to 389 s each on 16 vCPUs (AMD EPYC)."]}